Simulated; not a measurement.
{"formula": "Y3HfP4", "space_group": "Cmmm", "property": "Bader charges", "method": {"name": "r²SCAN, with Bader's analysis of the density", "program": "our DFT code", "known_error": "In our tests on over 100 crystals, our DFT code's and VASP's mean charges of an element differed by 0.01 e in the median, and by about 0.3 e at most, in perchlorates, where our DFT code's match a calculation with all the electrons."}, "notes": ["A Bader charge is not an oxidation state: in a salt it's usually smaller, and in an alloy it also counts how the atoms share the space.", "Our own script averages the atoms' charges, and gives any maximum of the density on a bond between two like atoms of a non-metal or metalloid to those atoms.", "Electrons between the atoms, as in an electride, count as an atom's unless the density has a maximum there.", "The values leave out spin–orbit coupling."], "structure": {"cell": {"a": 7.876, "b": 11.086, "c": 3.916}, "sites": [["Y", "2a", 0, 0, 0], ["Y", "4f", 0.25, 0.25, 0.5], ["Hf", "2b", 0.5, 0, 0], ["P", "4h", 0.264, 0, 0.5], ["P", "4i", 0, 0.2577, 0]], "relaxed_in": "r²SCAN", "starting_structure": "a calculated one from the Alexandria database"}, "values": {"mean_charges_e": {"Y": 1.81, "Hf": 1.93, "P": -1.84}, "mean_basin_volumes_Å3": {"Y": 14.7, "Hf": 14.0, "P": 28.2}}, "ground_state": {"method": "r²SCAN", "program": "our DFT code", "energy_above_hull_meV_per_atom": 12, "magnetic_order": "none"}, "run_times": {"this_property": ["Our DFT code, r²SCAN single point with Bader charges (8 atoms, 540 k-points): 25 s on 4 vCPUs (AMD EPYC)."]}}